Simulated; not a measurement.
{"formula": "Ba3Ga2ZrO8", "space_group": "P-3m1", "property": "spin–orbit splittings at the band edges", "method": {"name": "r²SCAN with spin–orbit coupling", "program": "dft", "known_error": "In our tests on 11 semiconductors with no atom heavier than tellurium, r²SCAN's split-off energies were typically 5% under the measured ones (in Carrier and Wei, arXiv:cond-mat/0403409), while its gaps are usually too narrow, and its spin splittings have had only one test against measurement (Sakano et al., arXiv:1205.3005)."}, "notes": ["The bands, and so the gap, were made self-consistent with spin–orbit coupling, with no atom moved.", "The crystal has an inversion, which with time reversal keeps every level twofold, so no band's spins are split.", "The remaining notes are on the crystal's structure and ground state.", "The gap in r²SCAN is typically 20 to 30% too narrow, by our tests."], "values": {"r²SCAN_gap_without_the_coupling_eV": 4.49, "r²SCAN_gap_with_the_coupling_eV": 4.49, "valence_top_at": "K", "conduction_bottom_at": "Γ", "valence_spin_splitting_meV": 0, "valence_spin_splitting_coefficient_α_eV_Å": 0, "conduction_spin_splitting_meV": 0, "conduction_spin_splitting_coefficient_α_eV_Å": 0}, "structure": {"cell": {"a": 5.83, "c": 7.465}, "sites": [["Ba", "1a", 0, 0, 0], ["Ba", "2d", "1/3", "2/3", 0.3352], ["Ga", "2d", "1/3", "2/3", 0.7774], ["Zr", "1b", 0, 0, 0.5], ["O", "2d", "1/3", "2/3", 0.0143], ["O", "6i", 0.1661, 0.8339, 0.6682]], "relaxed_in": "r²SCAN", "starting_structure": "a calculated one from the Alexandria database"}, "ground_state": {"method": "r²SCAN", "program": "dft", "energy_above_hull_meV_per_atom": 44, "magnetic_order": "none"}, "notes_on_the_results": {"notes": ["Without the coupling, neither edge is a threefold level that lies clear of the other bands, so no split-off energy is given."]}, "run_times": {"this_property": ["r²SCAN+SOC single point with band energies (14 atoms, 48 k-points, with a search for the band edges over many further k-points): 19 s on 16 vCPUs (Intel Xeon)."]}}